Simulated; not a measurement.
{"formula": "Sr2Au9Zn3", "space_group": "C222", "property": "orbital make-up of the electronic states", "method": {"name": "r²SCAN, with Löwdin's projections of the states", "program": "our DFT code", "known_error": "In our tests on 61 crystals, our DFT code and VASP agreed within 0.05 eV on a centre and 1 point on a share nine times in ten, but another choice of orbitals often changes a share by 10 to 60% of itself, and typically moves a centre by 0.1 eV, or by 0.3 for an early metal's d and 0.7 for a metal's p."}, "notes": ["Our DFT code projects the states on free atoms' orbitals, made orthogonal by Löwdin's method, and our own script averages over energy, so counts and shares are approximate.", "A shell's centre is the mean energy of the middle 80% of its filled states, over all its element's atoms, and its marks are the means around their 10% and 90% points. Its count includes its share of the bonds, so a formally empty shell has one too.", "In our tests against measurement (in arXiv:1505.05245 and arXiv:2007.11150), r²SCAN put the d states of Zn and Cd 1.6 to 3.2 eV too high.", "Energies are from the Fermi level, and states are counted down to −12 eV, or −17 for Zn 3d. A shell may have gaps between its marks, so its centre is a mean and needn't be a level. Weight in a distant band can pull a mark far out, and the centre too.", "Densities of states are of both spins, and are converged to about 5%, except beside narrow peaks and in dips. Those at the Fermi level are averaged over about 0.1 eV, so beside a steep edge they take in its tail.", "The empty d shell of Sr is projected on for the shares, and not for the counts.", "The d shell of Sr is wide enough to take in part of the neighbours' states, so its weight at the Fermi level can be too high.", "These states are calculated without spin–orbit coupling, which would split Au 5d."], "caution": "Some of these results are doubtful; see the notes after them.", "structure": {"cell": {"a": 5.327, "b": 10.14, "c": 10.035}, "sites": [["Sr", "4k", 0.25, 0.25, 0.2442], ["Au", "2a", 0, 0, 0], ["Au", "4k", 0.25, 0.25, 0.5476], ["Au", "4k", 0.25, 0.25, 0.9387], ["Au", "8l", 0.2471, 0.4482, 0.7407], ["Zn", "2b", 0, 0.5, 0], ["Zn", "2c", 0.5, 0, 0.5], ["Zn", "2d", 0, 0, 0.5]], "relaxed_in": "r²SCAN", "starting_structure": "a calculated one, made by putting other elements into a structure from the Materials Project or the Crystallography Open Database and relaxing it with the learned potential PET-OMat"}, "values": {"filled_shells": {"Au 5d": {"electrons_per_atom": 9.8, "centre_eV": -4.56, "lower_mark_eV": -6.0, "upper_mark_eV": -2.9}, "Zn 3d": {"electrons_per_atom": 10.0, "centre_eV": -7.53, "lower_mark_eV": -7.9, "upper_mark_eV": -6.8}}, "states_at_the_fermi_level_per_eV_per_atom": 0.25, "mean_states_per_eV_per_atom_in_ranges_from_the_fermi_level": {"−1.5 to 0 eV": 0.28, "−0.3 to 0 eV": 0.26, "0 to 0.3 eV": 0.25, "0 to 1.5 eV": 0.32}, "shares_at_the_fermi_level_percent": {"Sr 4d": 22, "Au 5d": 13, "Zn 3d": 1, "the rest": 64}, "states_at_the_fermi_level_per_eV_per_atom_of_its_element": {"Sr 4d": 0.37, "Au 5d": 0.052, "Zn 3d": 0.006}}, "ground_state": {"method": "r²SCAN", "program": "our DFT code", "energy_above_hull_meV_per_atom": 16, "magnetic_order": "none"}, "notes_on_the_results": {"notes": ["Within 1.5 eV of the Fermi level the density of states, per eV and atom and averaged over about 0.1 eV, is highest (0.36) at +0.50 eV. Within 1.5 eV of the Fermi level it is lowest (0.23) at −0.35 eV.", "The rest of the states lies in shells that aren't named, such as most elements' outer s, or in no orbital, as between the atoms. At the Fermi level it is so large that the named shells are a poor description. Most metals' empty p shells aren't projected on, so their neighbours' counts and shares take in part of that weight."]}, "run_times": {"this_property": ["Our DFT code, r²SCAN single point with density of states, 2 runs (14 atoms, 256 k-points, 1,372-point k-mesh for the density of states): 91 s to 2.2 min each on 16 vCPUs.", "Of these, the runs added for the analysis of the shells (methods run: r²SCAN) used 35 vCPU-minutes.", "Of these, the runs added for the analysis of the Fermi level (methods run: r²SCAN) used 24 vCPU-minutes.", "A calculation may also rest on runs that weren't added for it."]}}